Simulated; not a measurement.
{"material": "I4/mmm TiGa₃(101) on P4₂/mnm TaO₂(100)", "family": "joints between two conductors", "design": {"substrate": "TaO2", "film": "TiGa3", "fit": 1}, "method": "One abrupt interface between two stoichiometric slabs in vacuum, at 0 K, with the film strained to the substrate. Indices are on the axes of each space group's standard setting. Each crystal was relaxed beforehand in r²SCAN+rVV10 in VASP. The learned potential PET-MAD ranked its faces and endings, and with D3 chose the arrangement, and but for magnetic metals and some other magnets set the film's thinning and inner displacements and each slab's far face, which DFT holds as they are. r²SCAN+rVV10 in our DFT code (PAW, 480 eV, dipole correction) relaxed up to 6 Å on each side of the interface, and the same atoms of each slab alone, for up to three pairs of endings. The values are those of the pair with the highest work of separation less the cost of its two cuts, which is the potential's less what the bare slabs gain in DFT.", "check_against_measurements": {"summary": "The works were compared with published values for 30 pairs. The 6 pairs of solid elements, whose values rest on estimated surface energies, were 0.27 J/m² off (root mean square), but the 24 of a metal on a carbide, nitride or boride, mostly measured as liquid drops and then raised by 28% (the median by which the solid metals' calculated surface energies exceed their liquids' measured surface tensions), were 1.3 J/m² too high on average, and their differences hardly beat predicting none (1.15 against 1.26 J/m²). The work functions of 41 faces, nearly all of elements, were 0.31 eV off, and 0.11 eV too low on average. Works between other compounds, and the distance, are unchecked. About a fifth of the library was added after this comparison: most of its magnets, ordered alloys and semimetals, every crystal of over 24 atoms, and those with Pr, Nd or a noble gas.", "properties": {"work of separation": {"bar": "missed, with an error in a change of 1.18 J/m², against a bar of 0.45 and 1.44 for predicting no change", "least_change_taken_as_resolved": "1.45 J/m²"}, "contact potential": {"bar": "missed, with an error in a change of 0.41 eV, against a bar of 0.30 and 0.82 for predicting no change", "least_change_taken_as_resolved": "0.45 eV"}}}, "warnings": ["Nothing tests how far the two crystals would react in time, or whether this interface could be grown. Other faces, endings or oxygen contents can give very different values."], "substrate": {"formula": "TaO2", "space_group": "P4_2/mnm", "lattice_lengths_A": [4.948, 4.948, 2.853], "face": "(100)", "cells_in_the_ending": 1, "outer_planes_before_relaxing": "O, Ta at 1.1 Å, O at 2.1 Å, O at 2.5 Å", "on_the_relaxed_bare_face": "each element's outermost atom lies at a depth of 0.0 Å for O and 1.3 Å for Ta", "bare_work_function_eV": 4.6}, "film": {"formula": "TiGa3", "space_group": "I4/mmm", "lattice_lengths_A": [3.751, 3.751, 8.709], "face": "(101)", "cells_in_the_ending": 1, "outer_planes_before_relaxing": "Ga, Ti at 0.9 Å, Ga at 1.7 Å, Ga at 2.6 Å", "on_the_relaxed_bare_face": "each element's outermost atom lies at a depth of 0.0 Å for Ga and 0.8 Å for Ti", "note": "The lattice lengths are the unstrained crystal's, and the bare levels the strained film's.", "bare_work_function_eV": 4.37}, "fit": "3 cells of TiGa₃(101) on 4 of TaO₂(100), with [1-3-1] along [01-2], in 56.5 Å² and 108 atoms; the film is strained by +4.4% and +1.4% in the plane and −1.3% along its normal", "values": {"work_of_separation_J_per_m2": 1.87, "shortest_distance_across_A": 2.02, "contact_potential_eV": -0.23}, "standard_errors": {}, "definitions": {"work_of_separation_J_per_m2": "The energy to part the interface into two relaxed slabs, with the film still strained.", "shortest_distance_across_A": "The shortest distance between an atom of the substrate and one of the film.", "contact_potential_eV": "The film's work function less the substrate's, on the bare faces that join."}, "search": ["the learned potential PET-MAD, with D3's dispersion, relaxed 32 placings of 2 pairs of endings, and has a work of separation of 1.84 J/m² for this one", "TaO₂ ends, before relaxing and in one cell of its face, in O, Ta at 1.1 Å, O at 2.1 Å, O at 2.5 Å", "TiGa₃ ends, before relaxing and in one cell of its face, in Ga, Ti at 0.9 Å, Ga at 1.7 Å, Ga at 2.6 Å"], "other_endings": ["in the same DFT with TiGa₃ ending in Ga, Ga at 0.9 Å, Ti at 1.7 Å, Ga at 2.6 Å, which ranks 0.73 J/m² behind: contact potential −0.07 eV and work of separation 1.17 J/m², with a bare work function of 4.53 eV for TiGa₃ and Ga–O nearest across (its joined cell's furthest atom, of O, moved 1.35 Å; less sure, for a rearranged joined cell)"], "bonding": "shortest distance across 2.02 Å (Ti–O, the film's atom first); contacts within 1.17 times their covalent radii and 0.7 Å of both atoms' shortest: Ti–O 7.1 per nm² at 2.02–2.09 Å, Ga–Ta 8.9 per nm² at 2.59–3.00 Å, Ti–Ta 1.8 per nm² at 2.75 Å", "structure": {"cell_A": [[5.707, 4.948, 0.0], [-5.707, 4.948, 0.0], [0.0, 0.0, 38.4]], "symbols": "O Ta O O Ta O O Ta O O Ta O O Ta O O Ta O O Ta O O Ta O O Ta O O Ta O O Ta O O Ta O O Ta O O Ta O O Ta O O Ta O O Ta O O Ta O O Ta O O Ta O Ga Ga Ti Ga Ga Ga Ti Ga Ga Ga Ti Ga Ga Ga Ti Ga Ga Ga Ti Ga Ga Ga Ti Ga Ga Ga Ti Ga Ga Ga Ti Ga Ga Ga Ti Ga Ga Ga Ti Ga Ga Ga Ti Ga Ga Ga Ti Ga", "substrate_atoms": 60, "positions_from_the_learned_potential_A": [[-1.42, 5.33, 6.51], [-2.85, 4.9, 7.74], [-1.42, 8.56, 8.44], [-2.86, 6.23, 9.09], [-1.43, 7.4, 10.12], [2.85, 3.62, 11.09], [-1.43, 6.05, 11.54], [-2.85, 4.95, 12.59], [4.28, 3.84, 13.6], [-2.82, 6.38, 14.0], [-1.35, 7.4, 15.11], [2.84, 3.5, 16.0], [-1.42, 6.03, 16.58], [-2.86, 4.93, 17.5], [4.4, 3.98, 18.36], [-4.28, 5.33, 6.51], [0.0, 9.84, 7.74], [1.43, 3.62, 8.44], [-0.0, 1.28, 9.09], [1.43, 2.45, 10.12], [-0.0, 3.62, 11.09], [-4.28, 6.05, 11.54], [0.0, 0.0, 12.59], [1.44, 3.83, 13.55], [-0.01, 1.42, 13.92], [1.36, 2.49, 15.02], [-0.01, 3.57, 16.06], [-4.2, 5.96, 16.3], [-0.01, 0.25, 17.46], [1.52, 3.67, 18.36], [1.43, 5.33, 6.51], [0.0, 4.9, 7.74], [1.43, 8.56, 8.44], [-0.0, 6.23, 9.09], [1.43, 7.4, 10.12], [-0.0, 8.56, 11.09], [1.42, 6.05, 11.54], [0.0, 4.95, 12.59], [-4.28, 3.84, 13.59], [-0.01, 6.3, 14.02], [1.34, 7.41, 15.11], [-0.01, 8.6, 16.06], [1.4, 6.04, 16.57], [0.01, 4.88, 17.68], [-4.4, 3.98, 18.35], [4.28, 5.33, 6.51], [2.86, 4.9, 7.74], [-1.42, 3.62, 8.44], [2.85, 6.23, 9.09], [-1.43, 2.45, 10.12], [-2.86, 3.62, 11.09], [4.28, 6.05, 11.54], [2.85, 4.95, 12.59], [-1.44, 3.83, 13.55], [2.81, 6.38, 14.0], [-1.36, 2.48, 15.02], [-2.85, 3.49, 16.0], [4.19, 5.96, 16.3], [2.85, 4.93, 17.5], [-1.52, 3.7, 18.36], [1.9, 5.64, 31.89], [-0.0, 7.3, 31.29], [-3.81, 4.25, 30.41], [1.9, 6.38, 29.42], [0.0, 8.47, 28.68], [-0.0, 5.55, 27.83], [1.9, 7.64, 26.98], [1.9, 4.78, 26.12], [-0.0, 6.87, 25.28], [-3.81, 4.02, 24.45], [1.94, 6.09, 23.6], [-0.0, 8.16, 22.73], [0.0, 5.25, 22.03], [1.97, 7.4, 21.06], [-1.74, 4.56, 20.18], [-0.0, 6.62, 19.61], [0.0, 0.69, 31.89], [-1.91, 2.35, 31.29], [-0.0, 4.25, 30.41], [-0.0, 1.43, 29.42], [-1.9, 3.52, 28.68], [3.8, 5.55, 27.83], [-0.0, 2.7, 26.98], [-0.0, 9.73, 26.12], [-1.9, 1.92, 25.28], [-0.0, 4.01, 24.49], [-0.0, 1.13, 23.59], [-1.89, 3.21, 22.76], [3.82, 5.23, 21.83], [-0.0, 2.38, 21.05], [1.73, 4.56, 20.17], [-1.89, 1.69, 19.37], [-1.9, 5.64, 31.89], [1.9, 2.35, 31.29], [3.8, 4.25, 30.41], [-1.9, 6.38, 29.42], [1.9, 3.52, 28.68], [-3.81, 5.55, 27.83], [-1.9, 7.64, 26.98], [-1.9, 4.78, 26.12], [1.9, 1.92, 25.28], [3.8, 4.02, 24.44], [-1.95, 6.09, 23.6], [1.88, 3.21, 22.76], [-3.82, 5.22, 21.83], [-1.98, 7.4, 21.07], [-0.0, 9.27, 19.99], [1.89, 1.69, 19.38]], "relaxed_positions_A": [[-1.42, 5.33, 6.51], [-2.85, 4.9, 7.74], [-1.42, 8.56, 8.44], [-2.86, 6.23, 9.09], [-1.43, 7.4, 10.12], [2.85, 3.62, 11.09], [-1.43, 6.05, 11.54], [-2.85, 4.95, 12.59], [4.28, 3.86, 13.62], [-2.79, 6.36, 13.99], [-1.33, 7.39, 15.12], [2.84, 3.49, 16.01], [-1.45, 6.01, 16.63], [-3.04, 4.87, 17.47], [4.4, 3.86, 18.41], [-4.28, 5.33, 6.51], [0.0, 9.84, 7.74], [1.43, 3.62, 8.44], [-0.0, 1.28, 9.09], [1.43, 2.45, 10.12], [-0.0, 3.62, 11.09], [-4.28, 6.05, 11.54], [0.0, 0.0, 12.59], [1.45, 3.84, 13.54], [-0.01, 1.43, 13.87], [1.33, 2.49, 15.01], [-0.0, 3.6, 16.1], [-4.23, 5.94, 16.24], [-0.0, 0.27, 17.51], [1.5, 3.91, 18.37], [1.43, 5.33, 6.51], [0.0, 4.9, 7.74], [1.43, 8.56, 8.44], [-0.0, 6.23, 9.09], [1.43, 7.4, 10.12], [-0.0, 8.56, 11.09], [1.42, 6.05, 11.54], [0.0, 4.95, 12.59], [-4.29, 3.87, 13.62], [-0.0, 6.26, 14.02], [1.32, 7.39, 15.12], [-0.0, 8.59, 16.12], [1.44, 6.01, 16.63], [-0.0, 4.97, 17.66], [-4.41, 3.86, 18.41], [4.28, 5.33, 6.51], [2.86, 4.9, 7.74], [-1.42, 3.62, 8.44], [2.85, 6.23, 9.09], [-1.43, 2.45, 10.12], [-2.86, 3.62, 11.09], [4.28, 6.05, 11.54], [2.85, 4.95, 12.59], [-1.45, 3.84, 13.54], [2.79, 6.36, 13.99], [-1.33, 2.49, 15.01], [-2.85, 3.49, 16.01], [4.22, 5.94, 16.24], [3.03, 4.87, 17.47], [-1.5, 3.91, 18.37], [1.9, 5.51, 32.04], [-0.01, 7.17, 31.43], [-3.81, 4.13, 30.55], [1.9, 6.26, 29.56], [-0.0, 8.35, 28.82], [-0.0, 5.43, 27.98], [1.9, 7.52, 27.13], [1.9, 4.66, 26.27], [-0.0, 6.75, 25.43], [-3.82, 3.89, 24.59], [1.93, 5.95, 23.7], [-0.0, 8.03, 22.86], [-0.0, 5.12, 22.1], [1.98, 7.29, 21.18], [-1.84, 4.46, 20.28], [-0.0, 6.42, 19.8], [-0.0, 0.56, 32.04], [-1.91, 2.22, 31.43], [-0.0, 4.13, 30.55], [-0.0, 1.31, 29.56], [-1.9, 3.4, 28.82], [3.8, 5.43, 27.98], [-0.0, 2.57, 27.13], [-0.0, 9.6, 26.27], [-1.91, 1.8, 25.43], [-0.0, 3.88, 24.62], [-0.0, 1.0, 23.71], [-1.9, 3.09, 22.92], [3.87, 5.15, 21.92], [-0.0, 2.32, 21.13], [1.83, 4.46, 20.28], [-1.87, 1.47, 19.54], [-1.9, 5.51, 32.04], [1.9, 2.22, 31.43], [3.8, 4.13, 30.55], [-1.91, 6.26, 29.56], [1.9, 3.4, 28.82], [-3.81, 5.43, 27.98], [-1.9, 7.52, 27.13], [-1.91, 4.66, 26.27], [1.9, 1.8, 25.43], [3.82, 3.89, 24.59], [-1.94, 5.95, 23.7], [1.89, 3.09, 22.92], [-3.87, 5.15, 21.92], [-1.98, 7.29, 21.18], [-0.0, 9.05, 20.03], [1.86, 1.47, 19.54]], "largest_force_eV_per_A": 0.05}, "run_times": ["structure search with the learned potential PET-MAD and D3 (108 atoms): 283 s on 16 vCPUs (AMD EPYC).", "r²SCAN+rVV10 relaxation of a slab in our DFT code, 5 runs (48 to 108 atoms): 39 to 425 s each on 16 vCPUs (AMD EPYC).", "r²SCAN+rVV10 single point of a slab in our DFT code, 5 runs (48 to 108 atoms): 26 to 176 s each on 16 vCPUs (AMD EPYC, Intel Xeon)."]}